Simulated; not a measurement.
{"formula": "IrCu2Zn8", "space_group": "Immm", "property": "electric field gradients and quadrupole couplings", "method": {"name": "r²SCAN", "program": "dft", "known_error": "These runs use's own PAW data, which differ from the ground state's."}, "notes": ["The gradients are for atoms at rest. Vzz is the tensor's principal value of largest size. A coupling is the size of eQVzz/h, for the isotope's tabulated quadrupole moment Q (Stone, IAEA, INDC(NDS)-0833, 2021). A site's number counts its element's sites in the structure's order.", "Spin–orbit coupling is left out, which can move the gradients at and beside Ir. In our tests it moved some heavy elements' by next to nothing, and Bi's in Bi₂Se₃ by over half."], "caution": "Some of these results are doubtful; see the notes after them.", "values": {"sites": {"Ir": {"Vzz_1e21_V_per_m2": -7.63, "asymmetry": 0.32, "Vzz_axis": "along b", "isotope": "191Ir", "quadrupole_coupling_size_MHz": 150, "highest_NQR_line_MHz": 76.5}, "Cu": {"Vzz_1e21_V_per_m2": -1.56, "asymmetry": 0.31, "isotope": "63Cu", "quadrupole_coupling_size_MHz": 8.28, "highest_NQR_line_MHz": 4.2}, "Zn1": {"Vzz_1e21_V_per_m2": 0.94, "asymmetry": 0.15, "isotope": "67Zn", "quadrupole_coupling_size_MHz": 2.77, "highest_NQR_line_MHz": 0.826}, "Zn2": {"Vzz_1e21_V_per_m2": 5.65, "asymmetry": 0.19, "isotope": "67Zn", "quadrupole_coupling_size_MHz": 16.7, "highest_NQR_line_MHz": 4.96}, "Zn3": {"Vzz_1e21_V_per_m2": -6.04, "asymmetry": 0.74, "isotope": "67Zn", "quadrupole_coupling_size_MHz": 17.8, "highest_NQR_line_MHz": 4.92}}}, "structure": {"cell": {"a": 4.013, "b": 6.59, "c": 11.365}, "sites": [["Ir", "2a", 0, 0, 0], ["Cu", "4i", 0, 0, 0.2995], ["Zn", "4h", 0, 0.2012, 0.5], ["Zn", "4j", 0.5, 0, 0.154], ["Zn", "8l", 0, 0.2905, 0.1502]], "relaxed_in": "r²SCAN", "starting_structure": "a calculated one from the Alexandria database"}, "ground_state": {"method": "r²SCAN", "program": "dft", "energy_above_hull_meV_per_atom": 40, "magnetic_order": "none"}, "notes_on_the_results": {"notes": ["At Ir, a coarser mesh of k-points changes the gradient by 8%.", "By Löwdin's projections in the DFT code, Ir's d orbitals hold 8.65 electrons, and dxy + dx²−y² − (dxz + dyz)/2 − dz² is +0.05, with z along the axis of Vzz. These counts move charge from anions to cations, so they compare only between sites with like neighbours, and to about 0.03 electron. A positive imbalance makes Vzz more positive, but uneven p orbitals, which aren't counted, often outweigh it.", "The gradient at Ir is less sure than the known error says.", "At Cu, Zn1, Zn2 and Zn3, a coarser mesh of k-points may change the gradient by up to a quarter, or by 0.04 × 10²¹ V/m² where it is small."]}, "run_times": {"this_property": ["r²SCAN single point with electric field gradients (11 atoms, 1,296 k-points): 42 s on 4 vCPUs (Intel Xeon).", "r²SCAN single point with electric field gradients on a coarser k-mesh as a check (11 atoms, 648 k-points): 42 s on 4 vCPUs (Intel Xeon).", "r²SCAN single point (11 atoms, 648 k-points): 53 s on 4 vCPUs (AMD EPYC).", "Together these used 9.1 vCPU-minutes."]}}